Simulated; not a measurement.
{"formula": "Y(NH3)5(BH4)3", "space_group": "P6_3", "property": "Bader charges", "method": {"name": "r²SCAN+rVV10, with Bader's analysis of the density", "program": "our DFT code", "known_error": "In our tests on over 100 crystals, our DFT code's and VASP's mean charges of an element differed by 0.01 e in the median, and by about 0.3 e at most, in perchlorates, where our DFT code's match a calculation with all the electrons."}, "notes": ["Sites are numbered by element in the order of the structure's list, and are given only where an element's atoms differ by 0.05 e or more.", "A Bader charge is not an oxidation state: in a salt it's usually smaller, and in an alloy it also counts how the atoms share the space.", "Our own script averages the atoms' charges, and gives any maximum of the density on a bond between two like atoms of a non-metal or metalloid to those atoms.", "The remaining notes are on the crystal's structure and ground state.", "In a crystal of molecules, the gap in r²SCAN+rVV10 was typically 35 to 45% narrower than by G₀W₀ in our tests."], "values": {"mean_charges_e": {"N": -1.22, "H": -0.06, "Y": 2.26, "B": 1.81}, "charges_of_unlike_sites_e": {"H1": -0.64, "H2": -0.64, "H3": 0.43, "H4": 0.41, "H5": 0.4, "H6": -0.66, "H7": -0.66, "H8": 0.42, "H9": 0.42}, "mean_basin_volumes_Å3": {"N": 16.0, "H": 7.0, "Y": 13.7, "B": 3.7}}, "structure": {"cell": {"a": 9.124, "c": 9.247}, "sites": [["N", "2b", "1/3", "2/3", 0], ["N", "2b", "1/3", "2/3", 0.5274], ["N", "6c", 0.0681, 0.39, 0.3131], ["H", "6c", 0.0472, 0.6665, 0.3648], ["H", "6c", 0.0246, 0.218, 0.7177], ["H", "6c", 0.066, 0.2922, 0.2583], ["H", "6c", 0.0383, 0.6071, 0.7858], ["H", "6c", 0.054, 0.3533, 0.4186], ["H", "6c", 0.0778, 0.6437, 0.1524], ["H", "6c", 0.1519, 0.471, 0.7419], ["H", "6c", 0.2292, 0.5682, 0.5742], ["H", "6c", 0.2358, 0.5598, 0.9557], ["Y", "2b", "1/3", "2/3", 0.2692], ["B", "6c", 0.0136, 0.3425, 0.7444]], "relaxed_in": "r²SCAN+rVV10", "starting_structure": "a calculated one from the Materials Project"}, "ground_state": {"method": "r²SCAN+rVV10", "program": "our DFT code", "energy_above_hull_meV_per_atom": 35, "magnetic_order": "none"}, "notes_on_the_results": {"notes": ["The basins leave out 12% of the cell, where the density is under 0.001 electrons per bohr³."]}, "run_times": {"this_property": ["Our DFT code, r²SCAN+rVV10 single point with Bader charges (72 atoms, 4×4×4 k-mesh): 22 s on 16 vCPUs (AMD EPYC)."]}}